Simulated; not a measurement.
{"formula": "YAuTe2", "space_group": "Amm2", "property": "lattice thermal conductivity", "of": {"temperature_K": 300}, "method": {"name": "harmonic phonons by finite displacements in r²SCAN+rVV10", "program": "Our DFT code for the forces and phonopy 4.13 for the interpolation, with our own scripts for the force constants and sums", "known_error": "In our tests of r²SCAN, 11 of 136 crystals with a measured structure had an imaginary mode, and in 7 crystals whose lowest mode was at 20i to 73i cm⁻¹, VASP's lay within 9 cm⁻¹ of it."}, "notes": ["The electrons are smeared by 0.15 eV, which weakens any anomaly that comes from the Fermi surface.", "In a metal an imaginary mode can depend on the functional: in our test on a compound without moments, one of about 70i cm⁻¹ in r²SCAN was a real 75 in PBEsol.", "The k-points can move a metal's low modes far: in our tests a denser mesh raised one by half in one metal, and made a large imaginary one real in another.", "Wavevectors q are in the reciprocal axes of the conventional cell.", "The values leave out spin–orbit coupling."], "caution": "Some of these results are doubtful; see the notes after them.", "values": {"conductivity_W_per_m_K": null}, "structure": {"cell": {"a": 4.051, "b": 4.036, "c": 13.188}, "sites": [["Y", "2a", 0, 0, 0], ["Au", "2b", 0.5, 0, 0.1843], ["Te", "2a", 0, 0, 0.6827], ["Te", "2b", 0.5, 0, 0.4094]], "relaxed_in": "r²SCAN+rVV10", "starting_structure": "a calculated one from the Alexandria database"}, "ground_state": {"method": "r²SCAN+rVV10", "program": "our DFT code", "energy_above_hull_meV_per_atom": 43, "magnetic_order": "none"}, "notes_on_the_results": {"notes": ["No conductivity was calculated, since the Boltzmann equation needs every phonon to be real.", "The imaginary modes weren't calculated again with more k-points, although too few can make one where the bands are steep.", "There are imaginary modes at 2 of the 6 wavevectors that were calculated. The lowest calculated mode is 78i cm⁻¹ at q = (1/2, 0, 0). It has 100% of its kinetic energy on Te, and moves the atoms mostly along b. Te moves furthest. So the crystal, as calculated, would distort at 0 K, unless zero-point motion prevents it. Heat can make such a structure stable, which harmonic phonons can't show."]}, "run_times": {"this_property": ["Our DFT code, r²SCAN+rVV10 single point, 37 runs: from 21 s (4 atoms, 1,344 k-points) to 57 s (8 atoms, 672 k-points) on 16 vCPUs (AMD EPYC), summing to 20 min.", "phonopy, phonon spectrum and thermal properties from given force constants (4 atoms): 1 s on 4 vCPUs (AMD EPYC).", "phonopy, phonon density of states from given force constants (4 atoms): 1 s on 4 vCPUs (AMD EPYC).", "Together these used 5.3 vCPU-hours."]}}